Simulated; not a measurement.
{"formula": "Zn4MnSe4S", "space_group": "Imm2", "property": "electric field gradients and quadrupole couplings", "method": {"name": "r²SCAN", "program": "dft", "known_error": "In our tests on 74 crystals, none a known magnet or with a U, 83 quadrupole couplings lay typically 10% from the measured ones, but small ones can be far off, and in four salts with nearly degenerate d orbitals Fe's Mössbauer splittings were mostly 1.6 to 3 times too large."}, "notes": ["The gradients are for atoms at rest. Vzz is the tensor's principal value of largest size. A coupling is the size of eQVzz/h, for the isotope's tabulated quadrupole moment Q (Stone, IAEA, INDC(NDS)-0833, 2021). A site's number counts its element's sites in the structure's order.", "The gradients are those of the magnetic state, whose order, uneven filling of the orbitals or slight distortion can give a site a gradient or an asymmetry that the structure's symmetry forbids. Where it makes a site's atoms differ, the largest is given. An NQR line leaves out the hyperfine field of that order, which would split it.", "The remaining notes are on the crystal's structure and ground state.", "r²SCAN can choose the wrong magnetic order, or give one to a crystal that really has none."], "caution": "Some of these results are doubtful; see the notes after them.", "structure": {"cell": {"a": 3.992, "b": 19.918, "c": 5.66}, "sites": [["Zn", "4d", 0, 0.2011, 0], ["Zn", "4d", 0, 0.4024, 0.0028], ["Mn", "2a", 0, 0, 0.0317], ["Se", "4d", 0, 0.1, 0.7536], ["Se", "4d", 0, 0.3017, 0.7516], ["S", "2b", 0, 0.5, 0.7696]], "relaxed_in": "r²SCAN", "starting_structure": "a calculated one, made by putting other elements into a structure from the Materials Project or the Crystallography Open Database and relaxing it with the learned potential PET-OMat"}, "values": {"sites": {"Zn1": {"Vzz_1e21_V_per_m2": -0.32, "asymmetry": 0.25, "isotope": "67Zn", "quadrupole_coupling_size_MHz": 0.943, "highest_NQR_line_MHz": 0.28}, "Zn2": {"Vzz_1e21_V_per_m2": -0.36, "asymmetry": 0.83, "isotope": "67Zn", "quadrupole_coupling_size_MHz": 1.05, "highest_NQR_line_MHz": 0.286}, "Mn": {"Vzz_1e21_V_per_m2": 1.51, "asymmetry": 0.33, "Vzz_axis": "along b", "isotope": "55Mn", "quadrupole_coupling_size_MHz": 12.0, "highest_NQR_line_MHz": 3.54}, "Se1": {"Vzz_1e21_V_per_m2": -5.68, "asymmetry": 0.04}, "Se2": {"Vzz_1e21_V_per_m2": 0.6, "asymmetry": 0.67}, "S": {"Vzz_1e21_V_per_m2": 2.67, "asymmetry": 0.51, "isotope": "33S", "quadrupole_coupling_size_MHz": 4.48, "highest_NQR_line_MHz": 2.33}}}, "ground_state": {"method": "r²SCAN", "program": "dft", "energy_above_hull_meV_per_atom": 13, "magnetic_order": "antiferromagnetic"}, "notes_on_the_results": {"notes": ["By Löwdin's projections, Mn's d orbitals hold 5.35 electrons, and dxy + dx²−y² − (dxz + dyz)/2 − dz² is +0.02, with z along the axis of Vzz. These counts move charge from anions to cations, so they compare only between sites with like neighbours, and to about 0.03 electron. A positive imbalance makes Vzz more positive, but uneven p orbitals, which aren't counted, often outweigh it.", "Where the asymmetry is near 1, Vzz's sign and axis say little.", "The remaining notes are on the crystal's structure and ground state.", "Without a U, the gap in r²SCAN of a compound with moments on an open d shell can be several times too narrow."]}, "run_times": {"this_property": ["r²SCAN single point with electric field gradients (20 atoms, 100 k-points, spin-polarised): 37 s on 16 vCPUs (AMD EPYC).", "r²SCAN single point (20 atoms, 100 k-points, spin-polarised): 49 s on 16 vCPUs (AMD EPYC).", "Together these used 23 vCPU-minutes."]}}